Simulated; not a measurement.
{"material": "amorphous SiO₂/largely crystalline HfO₂ with an oxide layer of 75% Al and 25% La", "family": "dipole layers between amorphous silica and largely crystalline hafnia", "design": {"dopant": "Al", "codopant": "La", "share": 25}, "added_cations_1e14_per_cm2": {"Al": 5.44, "La": 1.81}, "method": "Learned potentials made this structure. NEP89 quenched the two films, and PET-MAD relaxed them, and then, with every mass set to 25 u, melted the middle of the stack at 5000 K, held it at 3200 K for 4.5 ps, cooled it to 1400 K in 9 ps and then to 100 K, and relaxed it. r²SCAN at 500 eV (PAW, Γ point, dipole correction) then relaxed it for up to 12 steps, towards 0.12 eV/Å. Atoms tagged 0 stayed where the potentials put them, and those tagged 2 moved as one body. The undoped stacks' and crystalline oxides' values were calculated beforehand in the DFT code, with the same PAW files. A threshold shift is the vacuum step of a blank, which is the same stack with a layer of HfO₂, less this stack's.", "check_against_measurements": "This method missed its check: for six elements, differences between mean shifts were 0.32 V off, where 0.25 was allowed and predicting no change gives 0.44. That supports a large change's direction, and not its size. The other quantities are unchecked. Measured with Al alone, in other stacks: +40 mV for each 10¹⁴/cm² (Suarez-Segovia et al., IEEE Electron Device Letters), and +0.12 V for 0.56 nm of its oxide (Zheng et al., IEEE Transactions on Electron Devices, 2022).", "limits": "There is no silicon channel, gate metal or fixed charge, and the layer was put at the interface by hand. The potentials have no explicit long-range electrostatics. PET-MAD's energies favour large dipoles more than r²SCAN's do, so it probably exaggerates differences between layers. The slab's free faces can set its gap. The melt's height is fixed by an assumed volume for each oxide, which the added thickness mostly repeats.", "note": "This is one small glass. Its step scatters from glass to glass by 0.6 to 1.2 V, depending on the layer, so only the mean of many is a prediction. A state's shares are as the DFT code divides it among the atoms, and another division would give other shares.", "zero_of_the_shifts": "The blank only adds HfO₂ to HfO₂, which should shift nothing, yet its vacuum step lies 0.26 ± 0.05 V from that of the stack with no layer, for an unknown cause. So the zero of these shifts is unsure by about that much, and those from the blank were mostly more negative than the measured ones. This layer's mean shift is negative from the blank and positive from the stack with no layer, so the calculation doesn't show which way it moves a threshold.", "threshold_shift_of_all_cells_V": {"mean": -0.22, "standard_error": 0.081, "cells": 126, "mean_from_the_stack_with_no_layer": 0.052}, "r2SCAN": {"vacuum_step_hafnia_less_silica_eV": -1.798, "slab_gap_eV": 4.347, "highest_filled_state_shares": {"Si": 0.0, "O": 0.94, "Hf": 0.02, "Al": 0.01, "La": 0.03}, "lowest_empty_state_shares": {"Si": 0.0, "O": 0.41, "Hf": 0.59, "Al": 0.0, "La": 0.0}, "threshold_shift_V": -0.223, "largest_force_left_eV_per_angstrom": 0.715, "dopants": {"Al": {"effective_coordination_number": 4.32, "oxygen_bond_angstrom": 1.812, "share_of_its_oxygens_on_Si": 0.37, "share_of_its_oxygens_on_Hf": 0.67}, "La": {"effective_coordination_number": 5.81, "oxygen_bond_angstrom": 2.467, "share_of_its_oxygens_on_Si": 0.38, "share_of_its_oxygens_on_Hf": 0.62}}, "Si_O_Si_bridges": 41, "oxygens_on_one_Si": 14, "O_O_bonds": 0}, "structure_from_the_learned_potentials": {"cell_angstrom": [10.5, 10.5, 29.0], "elements": "Si O O Si O O Si O O O O O O O O O O O Si Si O Si O O O O Si Si O O Si O O Si Si O Si O Si Si O O O O Si Si O O O O O O O Si Si O O O Si Si Si O O Si O O O Si O O O Si O Hf Hf O Hf O O O Hf O O Hf O O O O O O Hf Hf Hf O O O O Hf O Hf Hf O O Hf Hf O O Hf O Hf Hf O Hf O Hf O Hf O O O O O Hf O O Hf O O O Hf O O O O O O O O O O O Hf O Hf O O Al O O O Al O O Al La Al Al La O Al O O O O", "tags": "11011001011100100110111101100100010001010000011110010010001101101000101011122212211221222112121122221112122112222112111122112212112121122122111211111111111111111111", "positions_angstrom": [[3.448, 9.841, 11.688], [3.547, 6.863, 9.84], [6.627, 9.704, 5.602], [8.059, 10.366, 11.854], [7.826, 9.196, 12.963], [6.718, 4.893, 7.796], [4.509, 2.993, 8.509], [5.892, 2.883, 9.324], [7.6, 8.615, 7.894], [9.578, 0.428, 12.284], [4.835, 5.703, 11.802], [7.755, 9.841, 10.358], [5.556, 5.339, 5.459], [1.045, 4.351, 6.12], [3.954, 9.928, 10.145], [8.348, 3.036, 8.459], [1.243, 9.675, 5.733], [7.332, 4.766, 10.379], [0.786, 5.91, 11.311], [0.204, 8.68, 6.509], [3.583, 8.246, 12.089], [5.571, 1.358, 12.966], [1.964, 0.0, 11.975], [0.901, 7.219, 10.34], [4.457, 6.346, 7.578], [7.045, 1.08, 12.24], [3.844, 4.941, 15.312], [7.862, 9.688, 6.679], [9.864, 2.401, 6.422], [2.554, 3.238, 11.093], [4.021, 10.445, 8.619], [7.293, 3.114, 6.011], [2.915, 6.08, 5.486], [1.227, 3.194, 10.129], [3.371, 5.82, 8.641], [4.822, 3.277, 6.93], [7.117, 3.914, 9.04], [9.045, 7.667, 9.735], [1.555, 5.878, 6.375], [3.612, 6.755, 11.438], [3.652, 4.265, 9.059], [3.831, 10.454, 5.498], [1.917, 5.953, 7.956], [3.85, 1.557, 8.708], [6.113, 4.17, 6.457], [0.481, 0.408, 11.362], [6.501, 7.496, 10.24], [10.284, 5.964, 12.546], [4.538, 0.069, 12.667], [1.891, 1.73, 6.351], [5.171, 9.845, 7.637], [0.484, 1.834, 10.646], [8.015, 0.734, 7.167], [0.844, 2.901, 6.856], [7.728, 7.785, 13.754], [9.223, 9.119, 6.001], [2.683, 10.059, 7.783], [0.941, 3.118, 8.469], [0.002, 8.332, 9.595], [7.611, 8.398, 9.524], [2.395, 0.167, 6.296], [2.332, 5.863, 11.901], [6.617, 7.971, 14.93], [8.362, 2.306, 6.988], [0.141, 9.694, 10.405], [4.749, 7.971, 5.579], [0.517, 7.113, 6.118], [4.431, 6.442, 5.964], [7.463, 6.511, 12.792], [0.293, 8.938, 8.116], [0.456, 4.588, 10.454], [5.069, 9.499, 6.038], [7.456, 3.737, 19.27], [1.255, 10.446, 16.111], [6.169, 2.15, 19.403], [3.663, 9.149, 21.722], [4.78, 7.401, 22.01], [6.145, 0.398, 23.483], [0.194, 5.024, 17.568], [3.661, 5.654, 21.722], [4.778, 0.4, 22.008], [5.119, 5.279, 17.891], [8.296, 9.886, 16.416], [7.444, 9.143, 23.111], [3.663, 2.152, 21.72], [0.177, 7.348, 19.784], [8.913, 5.647, 21.722], [6.189, 2.144, 21.524], [8.588, 0.394, 23.533], [4.911, 2.73, 12.53], [7.772, 7.657, 16.733], [2.195, 9.148, 23.115], [0.971, 5.522, 19.35], [3.339, 3.902, 23.534], [3.059, 4.06, 16.51], [4.924, 3.942, 19.956], [8.588, 3.892, 23.532], [4.778, 3.902, 22.008], [8.592, 7.396, 23.539], [7.44, 2.143, 23.109], [3.96, 7.052, 17.771], [0.321, 1.464, 15.283], [2.102, 3.316, 18.763], [2.192, 2.15, 23.11], [9.378, 5.328, 14.18], [0.896, 3.9, 23.484], [8.914, 9.143, 21.722], [1.096, 9.18, 19.369], [2.513, 8.338, 18.322], [10.032, 7.395, 22.014], [10.028, 3.895, 22.009], [0.943, 9.139, 21.531], [7.443, 5.644, 23.111], [4.653, 10.038, 17.643], [6.04, 9.3, 19.068], [3.344, 7.402, 23.541], [0.732, 2.051, 19.435], [5.196, 7.424, 19.743], [7.677, 3.006, 16.566], [5.873, 7.938, 17.334], [6.191, 9.142, 21.527], [6.151, 7.396, 23.485], [1.152, 3.203, 16.466], [4.952, 0.441, 19.914], [6.146, 3.898, 23.483], [2.192, 5.65, 23.114], [10.037, 0.3, 19.793], [0.939, 2.144, 21.526], [10.159, 2.439, 17.726], [8.793, 4.253, 17.784], [6.19, 5.645, 21.526], [9.02, 7.408, 14.704], [0.94, 5.644, 21.529], [10.239, 3.917, 19.92], [4.612, 2.334, 18.123], [3.338, 0.401, 23.533], [8.912, 2.143, 21.719], [7.947, 6.097, 18.385], [0.901, 7.395, 23.49], [0.897, 0.4, 23.484], [2.603, 9.508, 15.139], [6.323, 5.535, 19.428], [2.188, 0.5, 19.402], [10.028, 0.394, 22.009], [8.071, 3.801, 14.033], [0.232, 4.248, 15.079], [3.774, 4.012, 18.333], [5.401, 4.578, 15.245], [2.373, 1.29, 16.963], [7.965, 8.678, 18.629], [3.626, 0.842, 18.33], [3.186, 4.48, 13.924], [3.657, 6.504, 15.868], [6.608, 6.062, 11.276], [4.821, 9.555, 15.309], [7.022, 4.209, 15.407], [8.832, 10.197, 18.196], [8.388, 1.362, 14.984], [7.354, 0.625, 18.809], [3.655, 3.958, 12.312], [2.874, 5.68, 18.827], [8.129, 5.503, 16.047], [0.093, 9.676, 17.64], [5.949, 1.09, 14.539]]}, "structure_after_r2SCAN": {"cell_angstrom": [10.5, 10.5, 29.0], "elements": "Si O O Si O O Si O O O O O O O O O O O Si Si O Si O O O O Si Si O O Si O O Si Si O Si O Si Si O O O O Si Si O O O O O O O Si Si O O O Si Si Si O O Si O O O Si O O O Si O Hf Hf O Hf O O O Hf O O Hf O O O O O O Hf Hf Hf O O O O Hf O Hf Hf O O Hf Hf O O Hf O Hf Hf O Hf O Hf O Hf O O O O O Hf O O Hf O O O Hf O O O O O O O O O O O Hf O Hf O O Al O O O Al O O Al La Al Al La O Al O O O O", "tags": "11011001011100100110111101100100010001010000011110010010001101101000101011122212211221222112121122221112122112222112111122112212112121122122111211111111111111111111", "positions_angstrom": [[3.379, 9.849, 11.66], [3.54, 6.879, 9.823], [6.627, 9.704, 5.602], [7.991, 10.386, 11.717], [7.684, 9.251, 12.849], [6.718, 4.893, 7.796], [4.509, 2.993, 8.509], [5.9, 2.878, 9.306], [7.6, 8.615, 7.894], [9.501, 0.392, 12.212], [4.936, 5.939, 11.855], [7.827, 9.836, 10.232], [5.556, 5.339, 5.459], [1.045, 4.351, 6.12], [3.921, 9.9, 10.127], [8.348, 3.036, 8.459], [1.243, 9.675, 5.733], [7.336, 4.781, 10.363], [0.781, 5.772, 11.326], [0.204, 8.68, 6.509], [3.379, 8.252, 12.052], [5.49, 1.5, 12.675], [1.926, 0.08, 11.928], [0.886, 7.032, 10.296], [4.457, 6.346, 7.578], [6.964, 1.117, 11.977], [3.42, 4.687, 15.049], [7.862, 9.688, 6.679], [9.864, 2.401, 6.422], [2.366, 2.975, 10.942], [4.021, 10.445, 8.619], [7.293, 3.114, 6.011], [2.915, 6.08, 5.486], [1.019, 3.051, 10.084], [3.371, 5.82, 8.641], [4.822, 3.277, 6.93], [7.117, 3.914, 9.04], [9.052, 7.58, 9.678], [1.555, 5.878, 6.375], [3.626, 6.765, 11.418], [3.652, 4.265, 9.059], [3.831, 10.454, 5.498], [1.917, 5.953, 7.956], [3.85, 1.557, 8.708], [6.113, 4.17, 6.457], [0.418, 0.316, 11.307], [6.507, 7.536, 10.203], [10.396, 5.927, 12.642], [4.519, 0.121, 12.558], [1.891, 1.73, 6.351], [5.171, 9.845, 7.637], [0.263, 1.659, 10.455], [8.015, 0.734, 7.167], [0.844, 2.901, 6.856], [7.636, 7.833, 13.625], [9.223, 9.119, 6.001], [2.683, 10.059, 7.783], [0.941, 3.118, 8.469], [0.026, 8.206, 9.569], [7.648, 8.37, 9.483], [2.395, 0.167, 6.296], [2.427, 5.631, 11.753], [6.378, 7.913, 14.633], [8.362, 2.306, 6.988], [0.182, 9.47, 10.519], [4.749, 7.971, 5.579], [0.517, 7.113, 6.118], [4.431, 6.442, 5.964], [7.605, 6.532, 12.647], [0.293, 8.938, 8.116], [0.299, 4.429, 10.571], [5.069, 9.499, 6.038], [6.986, 3.681, 18.913], [1.308, 10.007, 15.889], [5.783, 2.077, 18.991], [3.187, 9.063, 21.279], [4.304, 7.314, 21.568], [5.67, 0.311, 23.04], [-0.32, 5.146, 17.181], [3.186, 5.568, 21.28], [4.302, 0.313, 21.565], [4.619, 5.25, 17.45], [7.743, 10.468, 15.955], [6.968, 9.057, 22.669], [3.187, 2.065, 21.278], [-0.212, 7.291, 19.329], [8.438, 5.56, 21.28], [5.714, 2.057, 21.082], [8.112, 0.307, 23.091], [4.759, 2.803, 12.153], [7.393, 7.294, 16.473], [1.719, 9.061, 22.673], [0.576, 5.409, 18.893], [2.863, 3.815, 23.092], [2.649, 3.845, 16.262], [4.463, 3.908, 19.523], [8.112, 3.806, 23.09], [4.302, 3.816, 21.566], [8.117, 7.309, 23.097], [6.964, 2.056, 22.666], [3.457, 7.141, 17.159], [0.414, 1.049, 14.878], [1.764, 3.426, 18.697], [1.717, 2.063, 22.668], [9.018, 5.251, 13.951], [0.421, 3.814, 23.042], [8.439, 9.057, 21.279], [0.532, 9.13, 18.878], [1.879, 8.583, 17.426], [9.556, 7.309, 21.571], [9.552, 3.808, 21.566], [0.468, 9.052, 21.089], [6.967, 5.558, 22.669], [4.29, 9.844, 17.38], [5.69, 9.168, 18.736], [2.868, 7.316, 23.099], [0.459, 1.942, 18.994], [4.734, 7.359, 19.352], [7.354, 2.933, 16.266], [5.495, 7.764, 16.971], [5.715, 9.055, 21.085], [5.675, 7.309, 23.042], [0.887, 2.749, 15.838], [4.538, 0.345, 19.522], [5.671, 3.812, 23.04], [1.716, 5.564, 22.672], [9.648, 0.252, 19.34], [0.464, 2.057, 21.084], [9.937, 2.373, 17.224], [8.478, 4.086, 17.514], [5.715, 5.559, 21.084], [8.814, 7.429, 14.703], [0.465, 5.557, 21.086], [9.73, 3.784, 19.422], [4.188, 2.208, 17.781], [2.863, 0.315, 23.09], [8.436, 2.056, 21.276], [7.511, 5.973, 18.052], [0.425, 7.308, 23.047], [0.421, 0.313, 23.041], [2.859, 9.444, 14.942], [5.8, 5.478, 18.986], [1.807, 0.341, 19.182], [9.553, 0.308, 21.567], [7.663, 3.829, 13.625], [-0.4, 3.74, 14.724], [3.352, 3.971, 17.992], [4.982, 4.409, 14.895], [1.992, 1.102, 16.852], [7.625, 8.655, 18.051], [3.287, 0.664, 18.129], [2.672, 4.009, 13.774], [3.136, 6.27, 15.424], [6.599, 6.102, 11.208], [5.101, 9.901, 15.122], [6.61, 4.007, 15.05], [8.379, 10.255, 17.627], [8.435, 1.532, 14.547], [6.946, 0.519, 18.533], [3.284, 3.766, 12.158], [2.4, 5.868, 18.29], [7.691, 5.365, 15.67], [-0.432, 9.667, 17.154], [5.881, 1.489, 14.245]]}, "run_times": ["melt and quench of 2 cells with the learned potential PET-MAD, 64 runs (164 atoms): 3,128 to 5,920 s each on 4 vCPUs (AMD EPYC).", "r²SCAN relaxation, 128 runs (164 atoms): 128 to 1,549 s each on 16 vCPUs (AMD EPYC, Intel Xeon).", "HSE06 single point, 4 runs (164 atoms): 584 to 747 s each on 16 vCPUs (Intel Xeon)."]}